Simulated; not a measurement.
{"formula": "Sr2PdO4", "space_group": "Pbam", "property": "electric field gradients and quadrupole couplings", "method": {"name": "r²SCAN", "program": "dft", "known_error": "In our tests on 74 crystals, 83 quadrupole couplings of various elements lay typically 10% from the measured ones, and within 25% four times in five, though small ones can be far off."}, "notes": ["The gradients are for atoms at rest. Vzz is the tensor's principal value of largest size. A coupling is the size of eQVzz/h, for the isotope's tabulated quadrupole moment Q (Stone, IAEA, INDC(NDS)-0833, 2021). A site's number counts its element's sites in the structure's order."], "caution": "The crystal's structure or ground state is in some doubt; see the notes after the results.", "values": {"sites": {"Sr": {"Vzz_1e21_V_per_m2": -11.5, "asymmetry": 0.59, "isotope": "87Sr", "quadrupole_coupling_size_MHz": 84.7, "highest_NQR_line_MHz": 13.7}, "Pd": {"Vzz_1e21_V_per_m2": null}, "O1": {"Vzz_1e21_V_per_m2": -13.8, "asymmetry": 0.54, "Vzz_axis": "at 89° to its shortest bond (to Pd)", "isotope": "17O", "quadrupole_coupling_size_MHz": 8.55, "highest_NQR_line_MHz": 2.44}, "O2": {"Vzz_1e21_V_per_m2": 12.8, "asymmetry": 0.14, "Vzz_axis": "towards a neighbouring Pd", "isotope": "17O", "quadrupole_coupling_size_MHz": 7.94, "highest_NQR_line_MHz": 2.37}}}, "structure": {"cell": {"a": 6.094, "b": 9.835, "c": 3.312}, "sites": [["Sr", "4g", 0.0792, 0.3188, 0], ["Pd", "2b", 0, 0, 0.5], ["O", "4g", 0.1968, 0.0504, 0], ["O", "4h", 0.1292, 0.8112, 0.5]], "relaxed_in": "r²SCAN", "starting_structure": "a calculated one from the Open Quantum Materials Database"}, "ground_state": {"method": "r²SCAN", "program": "dft", "energy_above_hull_meV_per_atom": 80, "magnetic_order": "none"}, "notes_on_the_results": {"notes": ["In 10²¹ V/m², Vzz comes out as −14.4 (asymmetry 0.09) at Pd. That isn't given as a value, since it's what is left of large parts that cancel, on which our codes have disagreed.", "By Löwdin's projections, O1's p orbital along the axis of Vzz holds 1.83 electrons, and the two across it 1.51 each on average; O2's p orbital along the axis of Vzz holds 1.45 electrons, and the two across it 1.75 each on average. These counts move charge from anions to cations, so they compare only between sites with like neighbours, and to about 0.03 electron. In our tests such counts followed large changes of a gradient, but not always those of about 10%.", "The remaining notes are on the crystal's structure and ground state.", "In our tests on compounds of Rh, Ir, Pd, Pt or Au with oxygen or a halogen, so narrow a gap in r²SCAN was typically 45 to 65% narrower than HSE06's, which may itself be too wide."]}, "run_times": {"this_property": ["r²SCAN single point with electric field gradients (14 atoms, 192 k-points): 12 s on 4 vCPUs (AMD EPYC).", "r²SCAN single point (14 atoms, 192 k-points): 20 s on 4 vCPUs (AMD EPYC).", "Together these used 2.1 vCPU-minutes."]}}